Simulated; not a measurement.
{"step": "Ti(CH3)Cp2* → Ti(CH3)(Cp)* + (Cp)*", "abbreviations": {"Cp": "cyclopentadienyl, C5H5"}, "face": "C49-TiSi₂(021)", "about": "Part of a network of reactions for the thermal atomic layer deposition of TiSi2 on itself. The slab was cut from the crystal at rev-vdW-DF2's lattice (a = 3.537, b = 13.585, c = 3.572 Å), and is 8.6 Å thick, with its lowest 56% of atoms held and Si outermost. In rev-vdW-DF2 it had the lowest surface energy, by only 0.1%, of 34 endings of 9 low-index faces that aren't polar, each in its smallest cell, at chemical potentials midway between those of the film's equilibria with its two neighbouring solids. In rev-vdW-DF2's tests of this slab with Cl, CO and an adatom, a finer k-mesh than the energies' moved an energy of adsorption by up to 0.010 eV (0.7%), a wider cell (where the site was the same) by 0.01 eV (0.8%), and more held layers by 0.04 eV (3.3%), where the percentages are of those energies' mean size. By rev-vdW-DF2's static energies this ending would take up more Si even at the film's Si-poor limit, so a lone fragment here binds to a face that would probably be partly covered. The solid TiSi2 of a cycle's reactions is the usual form, against which this one's static energy is -0.015 eV an atom in rev-vdW-DF2. The film is taken to be this form of the crystal, though it may grow in another, or be amorphous.", "method": "Plane-wave PAW DFT in our DFT code. rev-vdW-DF2 made the structures and vibrations, from starts that learned potentials proposed, and r²SCAN+rVV10, optB88-vdW and RPBE are single points on those structures. optB88-vdW is close kin to rev-vdW-DF2, so their agreement shows little, and RPBE has no dispersion, so it binds large fragments too weakly. A star marks what is adsorbed. Each fragment is alone in its cell on a clean face, where a film that grows is crowded and rough. Energies are electronic, with no zero-point energy unless they say so. The slab is Ti42Si84, with its lowest 70 atoms held, in a cell of 1.90 nm² by 27.5 Å, with a dipole correction. Its k-mesh is 2×2 shifted for structures and 2×2 shifted for energies, which are extrapolated from a Gaussian smearing of 0.2 eV. Each energy had a search for lower electronic states. rev-vdW-DF2's also tested for a magnet, and the other methods have spin only where it found one. Wavenumbers are with the slab held still, so by the reduced mass the stretch of a bond to one of its atoms is too low, by up to about half where that atom is much the lighter. Reactants and products are each at their lowest found, and apart, from runs that aren't among those timed here. Atoms count as bonded within 1.22 times the sum of their covalent radii plus 0.1 Å, and hollows of different stacking aren't told apart.", "search": "The learned potential PET-MAD began 64 scans, and refined the lowest. Another learned potential climbed from 32 copies of the lowest tops. DFT tried 1 of the lowest paths, and a lower one may exist. Moves between sites and conformers are taken to be faster than the step. One calculator jumped between all these structures, which is the likely cause of any warning on its trajectory's energy.", "known_errors": ["Against 15 barriers of small molecules on Ru, Rh, Ir and NiAl, derived from measurements (three are those of functionals that match molecular beams, one of them RPBE), the mean absolute error was 0.41 eV (46% of the mean size) in rev-vdW-DF2, 0.50 (55%) in r²SCAN+rVV10, 0.35 (39%) in optB88-vdW and 0.16 (18%) in RPBE. On average rev-vdW-DF2 put the 7 from the gas 0.56 eV (77%) too low, the 5 splittings on the surface 0.29 eV (31%) too low and the 3 recombinations 0.28 eV (22%) too high. In rev-vdW-DF2, 29 differences between them of over 0.2 eV (0.87 on average) were 58% off, and 86% had the right sign. So rev-vdW-DF2 missed our pass mark (0.2 eV and 25%, with differences under 50% off and 85% right in sign). RPBE met it. Trends between faces are barely tested. No measured case had a halogen, a precursor or a large ligand, or was on Mo or a silicide.", "In all 26 whole reactions that were checked against tabulated enthalpies (of metal halides, carbonyls and RuO₄), all four methods put the way from the gaseous precursor to the film too far uphill, by a mean 1.6 to 1.9 eV a molecule (47% to 57% of the mean size). Their spread doesn't show this error, and how it's shared among the steps is unknown.", "A random 162 steps were searched again on PET-MAD alone, about three times as hard and from another seed. In rev-vdW-DF2 its top was over 0.1 eV lower (about 14% of a typical barrier) in 24, and that much higher in 11. Only 10 of the lower ones were converged saddles that lead to the products, and those were at most 0.5 eV lower.", "As a test of the program alone, VASP made r²SCAN+rVV10 single points on the same structures for 1099 steps of smaller fragments without spin. Its barriers differed from our DFT code's by a mean 0.004 eV (0.6% of their mean size), and by at most 0.03."], "outcome": "The top is a saddle that was converged on DFT's forces, with a negative curvature along its mode. DFT relaxations from its two sides gave the structures before and after it. Those could stop at 0.05 eV/Å, so either may be a shelf and no true minimum. It's the highest point of a path of several stages, not all of which DFT followed. The reactants are still whole on both sides of this saddle, so it only changes how they're bound. A further search went on from there towards the products, and its top lies 0.41 eV lower in rev-vdW-DF2.", "top_above_the_reactants_eV": {"rev-vdW-DF2": 0.94, "r²SCAN+rVV10": 1.23, "optB88-vdW": 0.99, "RPBE": 1.57, "range": "0.63 eV, 53% of their mean size (0.29 eV without RPBE)"}, "reaction_energy_eV": {"rev-vdW-DF2": -0.71, "r²SCAN+rVV10": -0.56, "optB88-vdW": -0.58, "RPBE": -0.03, "range": "0.68 eV, 145% of their mean size (0.15 eV without RPBE)", "signs": "too near zero to tell"}, "rates": {"about": "By transition-state theory, at kT/h over the highest in free energy of the top and the two sides, with no tunnelling, diffusion or count of equivalent paths. Where two fragments meet, a constant is per site, and is to be multiplied by both coverages. The adsorbate's atoms vibrate harmonically on a rigid slab, with imaginary modes and those under 50 cm⁻¹ raised to that, which understates the entropy of what is loosely bound.", "°C": [200, 300, 400], "forward": {"rev-vdW-DF2_zero_point_change_to_the_top_eV": -0.08, "rev-vdW-DF2_prefactor_over_the_top_at_300_°C_per_s": "1.1e+12", "log10_rate_constant_per_s": {"rev-vdW-DF2": [2.8, 4.4, 5.6], "r²SCAN+rVV10": [-0.2, 1.9, 3.5], "optB88-vdW": [2.3, 4.0, 5.2], "RPBE": [-3.9, -1.1, 0.9], "range": [6.7, 5.5, 4.7], "range_without_RPBE": [3.0, 2.5, 2.1]}}, "backward": {"rev-vdW-DF2_zero_point_change_to_the_top_eV": -0.07, "rev-vdW-DF2_prefactor_over_the_top_at_300_°C_per_s": "2.5e+12", "log10_rate_constant_per_s": {"rev-vdW-DF2": [-4.5, -1.6, 0.5], "r²SCAN+rVV10": [-5.9, -2.7, -0.5], "optB88-vdW": [-3.7, -0.9, 1.1], "RPBE": [-3.9, -1.1, 0.9], "range": [2.2, 1.8, 1.6], "range_without_RPBE": [2.2, 1.8, 1.6]}}}, "in_rev-vdW-DF2": {"apart": {"Ti(CH3)Cp2*": "C to 1 Si and 1 Ti; H to 1 Ti", "Ti(CH3)(Cp)*": "Ti to 4 Si and 2 Ti; C to 1 Si", "(Cp)*": "C to 1 Si"}, "along_the_path": {"before": {"eV_against_the_top_on_the_structures_mesh": -0.08, "parting_Ti1–C8_Å": 2.43, "bonded": "Ti to 1 Si; C to 1 Si and 1 Ti; H to 1 Ti"}, "top": {"eV_against_the_top_on_the_structures_mesh": 0.0, "parting_Ti1–C8_Å": 2.44, "bonded": "Ti to 1 Si and 1 Ti; C to 1 Si and 1 Ti; H to 1 Ti"}, "after": {"eV_against_the_top_on_the_structures_mesh": -0.55, "parting_Ti1–C8_Å": 2.88, "bonded": "Ti to 2 Si and 1 Ti; C to 1 Si; C to 1 Si and 1 Ti; H to 1 Ti"}}, "at_the_top": {"bonds_to_the_slab_Å": {"Ti1–Si(s)": [2.6], "Ti1–Ti(s)": [3.37], "C8–Si(s)": [2.04], "C8–Ti(s)": [2.64], "H9–Ti(s)": [1.95]}, "own_bonds_Å": {"Ti1–C2": 2.22, "Ti1–C8": 2.44, "C6–C8": 1.48, "Ti1–H9": 2.04, "C8–H9": 1.22, "Ti1–C10": 2.45, "C8–C10": 1.48, "C10–C12": 1.39, "C6–C14": 1.39, "C12–C14": 1.42, "Ti1–C16": 2.38, "Ti1–C18": 2.36, "C16–C18": 1.42, "Ti1–C20": 2.37, "C18–C20": 1.42, "Ti1–C22": 2.4, "C20–C22": 1.42, "Ti1–C24": 2.42, "C16–C24": 1.42, "C22–C24": 1.42}, "bader_charge_e": -0.12, "bader_charges_e": {"Ti1": 1.54, "C2": -0.37, "C6": -0.08, "C8": -0.64, "C10": -0.17, "C12": -0.04, "C14": -0.05, "C16": -0.14, "C18": -0.11, "C20": -0.14, "C22": -0.13, "C24": -0.15}, "work_function_eV": {"clean": 4.95, "with_it": 4.06}, "d_band_centre_of_the_bonded_atoms_when_clean_eV": 1.02, "largest_move_of_a_slab_atom_Å": 0.21, "wavenumbers_cm-1": "80i 31 61 70 83 104 117 144 150 183 191 223 266 270 282 304 349 418 425 550 586 595 605 630 671 749 766 793 797 806 813 819 826 831 881 893 907 908 943 950 1006 1008 1044 1051 1057 1062 1094 1125 1129 1142 1249 1261 1321 1344 1356 1366 1390 1395 1402 1424 1427 1465 1685 2882 2958 3006 3113 3116 3121 3126 3132 3132 3137 3147 3170", "structure_Å": "Ti1 0.00 0.00 2.15; C2 2.00 -0.88 2.55; H3 2.76 -0.56 1.83; H4 1.99 -1.98 2.56; H5 2.32 -0.53 3.55; C6 1.88 1.96 2.20; H7 2.91 1.66 2.00; C8 0.85 2.06 1.15; H9 0.93 0.96 0.62; C10 -0.38 2.41 1.90; H11 -1.33 2.66 1.44; C12 -0.03 2.66 3.22; H13 -0.72 3.01 3.99; C14 1.34 2.37 3.41; H15 1.89 2.43 4.35; C16 -1.10 -1.95 2.94; H17 -1.02 -2.91 2.43; C18 -0.27 -1.47 3.98; H19 0.59 -1.99 4.40; C20 -0.76 -0.20 4.39; H21 -0.31 0.43 5.15; C22 -1.90 0.10 3.61; H23 -2.51 1.00 3.67; C24 -2.13 -0.99 2.73; H25 -2.97 -1.10 2.05; Ti(s) -0.03 0.94 -1.08; Si(s) 0.51 -1.50 0.09; Si(s) 1.36 3.24 -0.43"}}, "notes": ["Whatever has over nine atoms other than H is in a wider cell than the rest. Each energy is taken against its own cell's clean slab."], "run_times": ["a search for a fragment's poses with the learned potential PET-MAD (151 atoms): 1,628 s on 16 vCPUs (AMD EPYC).", "a search for a step's saddles with the learned potential PET-MAD, 2 runs (151 atoms): 3,649 to 7,793 s each on 16 vCPUs (AMD EPYC).", "rev-vdW-DF2 search for a saddle and its ends in our DFT code, with the learned potential PET-MAD choosing the steps, 3 runs (151 atoms): 1,279 to 5,975 s each on 16 vCPUs (AMD EPYC, Intel Xeon).", "rev-vdW-DF2 relaxation of a slab in our DFT code (126 atoms): 64 s on 16 vCPUs (AMD EPYC).", "rev-vdW-DF2 single point on a slab in our DFT code, with a search for lower electronic states, 3 runs (126 to 151 atoms): 142 to 720 s each on 16 vCPUs (AMD EPYC, Intel Xeon).", "r²SCAN+rVV10 single point on a slab in our DFT code, with a search for lower electronic states, 2 runs (126 to 151 atoms): 318 to 337 s each on 16 vCPUs (Intel Xeon).", "optB88-vdW single point on a slab in our DFT code, with a search for lower electronic states, 2 runs (126 to 151 atoms): 131 to 140 s each on 16 vCPUs (Intel Xeon).", "RPBE single point on a slab in our DFT code, with a search for lower electronic states, 2 runs (126 to 151 atoms): 38 to 65 s each on 16 vCPUs (AMD EPYC).", "searches for saddles and their ends with a learned potential, and not DFT (151 atoms): 46 s on one shared H100.", "rev-vdW-DF2 force constants of an adsorbate by finite differences in our DFT code, 5 runs (151 atoms): 943 to 3,530 s each on 16 vCPUs (AMD EPYC, Intel Xeon)."]}